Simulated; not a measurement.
{"formula": "CaMn2(P2O7)2", "space_group": "P1", "property": "Bader charges", "method": {"name": "r²SCAN+U (U = 1.7 eV on Mn), with Bader's analysis of the density", "program": "our DFT code", "known_error": "In our tests on over 100 crystals, our DFT code's and VASP's mean charges of an element differed by 0.01 e in the median, and by about 0.3 e at most, in perchlorates, where our DFT code's match a calculation with all the electrons."}, "notes": ["Sites are numbered by element in the order of the structure's list, and are given only where an element's atoms differ by 0.05 e or more.", "A Bader charge is not an oxidation state: in a salt it's usually smaller, and in an alloy it also counts how the atoms share the space.", "Our own script averages the atoms' charges, and gives any maximum of the density on a bond between two like atoms of a non-metal or metalloid to those atoms.", "The remaining notes are on the crystal's structure and ground state.", "In our tests on oxides, the gap in r²SCAN with a U missed measured ones by 0.5 eV on average, and was about as often too wide as too narrow.", "r²SCAN+U can choose the wrong magnetic order, or give one to a crystal that really has none."], "caution": "The crystal's structure or ground state is in some doubt; see the notes after the results.", "structure": {"cell": {"a": 5.027, "b": 6.824, "c": 8.61, "alpha": 101.14, "beta": 103.92, "gamma": 105.01}, "sites": [["Ca", "1a", -0.0138, -0.0088, -0.0262], ["Mn", "1a", 0.3555, 0.6401, 0.8815], ["Mn", "1a", 0.9422, 0.1808, 0.607], ["P", "1a", 0.4122, 0.2599, 0.3917], ["P", "1a", 0.5339, 0.1966, 0.8733], ["P", "1a", 0.7941, 0.6548, 0.6303], ["P", "1a", 0.9198, 0.6081, 0.1222], ["O", "1a", 0.023, 0.5441, 0.6818], ["O", "1a", 0.0591, 0.6481, 0.2993], ["O", "1a", 0.1161, 0.683, 0.0162], ["O", "1a", 0.228, 0.2103, 0.5034], ["O", "1a", 0.2544, 0.2142, 0.2125], ["O", "1a", 0.2792, 0.2831, 0.8303], ["O", "1a", 0.4435, 0.9946, 0.9237], ["O", "1a", 0.5803, 0.5116, 0.4573], ["O", "1a", 0.6495, 0.1546, 0.4177], ["O", "1a", 0.6294, 0.6651, 0.7592], ["O", "1a", 0.6786, 0.7111, 0.076], ["O", "1a", 0.6953, 0.1694, 0.7487], ["O", "1a", 0.7646, 0.3567, 0.0387], ["O", "1a", 0.9321, 0.8744, 0.6257]], "relaxed_in": "r²SCAN+U (U = 1.7 eV on Mn)", "starting_structure": "a calculated one from the Materials Project"}, "values": {"mean_charges_e": {"Ca": 1.66, "Mn": 1.96, "P": 3.88, "O": -1.51}, "charges_of_unlike_sites_e": {"P1": 3.9, "P2": 3.89, "P3": 3.9, "P4": 3.85, "O1": -1.47, "O2": -1.47, "O3": -1.48, "O4": -1.46, "O5": -1.53, "O6": -1.52, "O7": -1.56, "O8": -1.59, "O9": -1.4, "O10": -1.51, "O11": -1.44, "O12": -1.52, "O13": -1.61, "O14": -1.54}, "mean_basin_volumes_Å3": {"Ca": 12.0, "Mn": 8.1, "P": 2.8, "O": 15.8}}, "ground_state": {"method": "r²SCAN+U", "program": "our DFT code", "energy_above_hull_meV_per_atom": 86, "magnetic_order": "antiferromagnetic"}, "notes_on_the_results": {"notes": ["The basins leave out 2% of the cell, where the density is under 0.001 electrons per bohr³.", "The remaining notes are on the crystal's structure and ground state.", "Another structure of this formula, one from the Materials Project in space group P1 too but with its atoms arranged differently, lies 58 meV per atom below the crystal."]}, "run_times": {"this_property": ["Our DFT code, r²SCAN+U single point with Bader charges (42 atoms, 84 k-points, spin-polarised): 2.8 min on 16 vCPUs (AMD EPYC)."]}}